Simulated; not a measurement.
{"formula": "KGdCuO3", "space_group": "C2/m", "property": "refractive index and optical absorption", "method": {"name": "r²SCAN by independent particles, moved to HSE06's gap, without excitons, local fields, phonons or spin–orbit coupling", "program": "dft", "known_error": "We have no test on magnets, and in our tests on 54 other crystals with direct gaps over 1.2 eV, it missed the refractive index measured below the gap by 3% on average."}, "notes": ["The onsets share the error of HSE06's gap. In our tests on 44 magnetic insulators of 3d metals, HSE06 missed the measured gap, mostly an edge of absorption, by 0.7 eV on average, and was usually too wide.", "The remaining notes are on the crystal's structure and ground state.", "r²SCAN can choose the wrong magnetic order, or give one to a crystal that really has none."], "caution": "Some of these results are doubtful; see the notes after them.", "structure": {"cell": {"a": 12.83, "b": 3.831, "c": 7.252, "beta": 104.59}, "sites": [["K", "4i", 0.1435, 0, 0.0628], ["Gd", "4i", 0.1501, 0, 0.5768], ["Cu", "4i", 0.4924, 0, 0.7123], ["O", "4i", 0.0072, 0, 0.3005], ["O", "4i", 0.3343, 0, 0.632], ["O", "4i", 0.3527, 0, 0.231]], "relaxed_in": "r²SCAN", "starting_structure": "a calculated one, made by putting other elements into a structure from the Materials Project or the Crystallography Open Database and relaxing it with the learned potential PET-OMat"}, "values": {"refractive_index_at_long_wavelengths": 2.07, "electronic_permittivity": 4.32, "refractive_index_at_589_nm": 2.17, "refractive_index_at_589_nm_by_polarisation": {"at 3° from c": 1.85, "nearly perpendicular to the bc plane": 2.03, "along b": 2.62}, "birefringence_at_long_wavelengths": 0.563, "birefringence_at_589_nm": 0.773, "abbe_number": 12, "onset_of_direct_absorption_at_1_per_μm_eV": 3.56, "onset_above_band_gap_eV": 0.04, "onset_of_direct_absorption_at_10_per_μm_eV": 3.58, "direct_absorption_at_589_nm_per_μm": 0, "efficiency_of_an_ideal_solar_cell_0.5_μm_thick_by_direct_absorption_percent": 1.0}, "ground_state": {"method": "r²SCAN", "program": "dft", "energy_above_hull_meV_per_atom": 0, "magnetic_order": "antiferromagnetic", "kind_of_order_is_decided_in_this_method": false}, "notes_on_the_results": {"notes": ["Every transition is moved up by 2.30 eV, which makes the least direct gap 3.56 eV, as in HSE06. The band gap in HSE06 is 3.53 eV, and without phonons nothing is absorbed between the two.", "The transition across r²SCAN's least direct gap is forbidden or nearly so: its Kane energy 2|p|²/m is under 0.01 eV. The first transition at that point whose mean Kane energy is 1 eV or more lies 0.05 eV higher. But absorption is strong just above that gap, so the transition across the least direct gap doesn't describe the edge.", "Some polarisation reaches 1 per μm at 3.56 eV, and at 4.76 eV all of them do, a spread of 1.20 eV. The first polarisation lies along b and the last nearly perpendicular to the ab plane, 89° apart.", "Up to 11 eV, the mean ε₂, smoothed by 0.1 eV, has peaks of 11 at 3.7 eV, 1.6 at 5.1 eV, 3.3 at 6.6 eV and 3.3 at 7.2 eV.", "The mean indices, the absorption, its onsets and the efficiency are from n and k averaged over the three principal polarisations, whose permittivities are the eigenvalues of the complex tensor. The electronic permittivity is the mean of those eigenvalues in the static limit, and so needn't be the mean index squared.", "The shift exceeds the gap that it corrects, so the strength of the absorption near the edge is uncertain. Where that absorption is strong, the index is uncertain too, even at long wavelengths. In a magnet one shift for all transitions is crude, and those within an ion's own shell, which colour many such crystals, are missing. r²SCAN misplaces the f levels of Gd, so the transitions from or to them are unreliable.", "The remaining notes are on the crystal's structure and ground state.", "Without a U, the gap in r²SCAN of a compound with moments on an open d shell can be several times too narrow."]}, "run_times": {"this_property": ["HSE06 single point with band energies (24 atoms, 3×3×3 k-mesh, bands at 7 k-points, spin-polarised): 90 s on 16 vCPUs (Intel Xeon).", "r²SCAN single point with independent-particle optics (24 atoms, 120 k-points, 60-point k-mesh for the optics, 250 bands, k·p interpolation between the k-points, spin-polarised): 2.2 min on 16 vCPUs (Intel Xeon).", "r²SCAN single point with independent-particle optics (24 atoms, 120 k-points, 1 k-point for the optics, 80 empty bands, spin-polarised): 2.0 min on 16 vCPUs (Intel Xeon).", "Together these used 92 vCPU-minutes."]}}